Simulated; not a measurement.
{"formula": "CaIr2Ga3", "space_group": "Cmcm", "property": "electric field gradients and quadrupole couplings", "method": {"name": "r²SCAN", "program": "dft", "known_error": "These runs use's own PAW data, which differ from the ground state's."}, "notes": ["The gradients are for atoms at rest. Vzz is the tensor's principal value of largest size. A coupling is the size of eQVzz/h, for the isotope's tabulated quadrupole moment Q (Stone, IAEA, INDC(NDS)-0833, 2021). A site's number counts its element's sites in the structure's order.", "Spin–orbit coupling is left out, which can move the gradients at and beside Ir. In our tests it moved some heavy elements' by next to nothing, and Bi's in Bi₂Se₃ by over half."], "caution": "Some of these results are doubtful; see the notes after them.", "structure": {"cell": {"a": 9.643, "b": 7.88, "c": 5.645}, "sites": [["Ca", "4c", 0, 0.1493, 0.25], ["Ir", "8e", 0.2866, 0, 0], ["Ga", "4c", 0, 0.5371, 0.25], ["Ga", "8g", 0.1787, 0.7784, 0.25]], "relaxed_in": "r²SCAN", "starting_structure": "a calculated one from the Open Quantum Materials Database"}, "values": {"sites": {"Ca": {"Vzz_1e21_V_per_m2": -2.35, "asymmetry": 0.01, "isotope": "43Ca", "quadrupole_coupling_size_MHz": 2.32, "highest_NQR_line_MHz": 0.497}, "Ir": {"Vzz_1e21_V_per_m2": -20.2, "asymmetry": 0.37, "Vzz_axis": "at 49° to its shortest bond (to Ga)", "isotope": "191Ir", "quadrupole_coupling_size_MHz": 399, "highest_NQR_line_MHz": 204}, "Ga1": {"Vzz_1e21_V_per_m2": -10.8, "asymmetry": 0.89, "isotope": "69Ga", "quadrupole_coupling_size_MHz": 44.6, "highest_NQR_line_MHz": 25.1}, "Ga2": {"Vzz_1e21_V_per_m2": 9.11, "asymmetry": 0.97, "isotope": "69Ga", "quadrupole_coupling_size_MHz": 37.7, "highest_NQR_line_MHz": 21.6}}}, "ground_state": {"method": "r²SCAN", "program": "dft", "energy_above_hull_meV_per_atom": 11, "magnetic_order": "none"}, "notes_on_the_results": {"notes": ["By Löwdin's projections in the DFT code, Ir's d orbitals hold 8.14 electrons, and dxy + dx²−y² − (dxz + dyz)/2 − dz² is +0.15, with z along the axis of Vzz. These counts move charge from anions to cations, so they compare only between sites with like neighbours, and to about 0.03 electron. A positive imbalance makes Vzz more positive, but uneven p orbitals, which aren't counted, often outweigh it.", "The gradient at Ir is less sure than the known error says.", "At Ca, Ga1 and Ga2, a coarser mesh of k-points may change the gradient by up to a quarter, or by 0.04 × 10²¹ V/m² where it is small.", "Where the asymmetry is near 1, Vzz's sign and axis say little."]}, "run_times": {"this_property": ["r²SCAN single point with electric field gradients (12 atoms, 900 k-points): 72 s on 4 vCPUs (Intel Xeon).", "r²SCAN single point with electric field gradients on a coarser k-mesh as a check (12 atoms, 420 k-points): 33 s on 4 vCPUs (Intel Xeon).", "r²SCAN single point (12 atoms, 420 k-points): 14 s on 16 vCPUs (AMD EPYC).", "Together these used 11 vCPU-minutes."]}}